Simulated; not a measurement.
{"material": "Au(001) on MgO(110) (rock salt structure)", "family": "metal films on oxides and halides", "design": {"metal": "Au(001)", "substrate": "MgO(110)"}, "interface": "Au(001) on MgO(110) (rock salt structure)", "metal_structure": "fcc", "model": "A clean film on a clean face, at 0 K. It is strained to a common cell with at least six of its atoms to a layer, and never to a smaller one or a multiple of that, even where the two lattices match, so it usually meets the face at many different sites. The work of adhesion is the work to part them, or twice the metal's surface energy if that is less. The contact angle follows from it by the Young–Dupré equation.", "method": "r²SCAN+rVV10 with PAW at 450 eV, in the DFT code. The learned potential PET-MAD searched for the face's reconstruction and the film's placing, and DFT relaxed the lowest that it found, with the ceramic's lower half held and the film's outer layers rigid. There is no dipole correction. Each material's crystal and surface energy, and an insulator's band edges, were calculated once beforehand, and aren't among this design's timed runs.", "check_against_measurements": {"summary": "The work of adhesion was compared with published wetting, mostly read at second hand (Harding 1970, Ogino 1973, Li 1992, Gladkikh 2015, and others). Nearly all is of liquid drops, whose works were divided by 0.78, the median ratio of the liquids' measured tensions to the calculated surface energies. On 46 pairs, changes were 0.73 J/m² off, against 0.84 for predicting none, but changes of substrate alone were no better than predicting none, and Fe, Co and Ni on silica came out about 1 J/m² too low. So the least change is supported only for a change of metal. A single contact angle, fitted to all pairs, does better, at 0.60. Pairs that reacted in the laboratory were left out, though some are allowed here, such as Ti on MgO. The angle was not scored, and the height and the barrier are unchecked. Three pairs that were found later, on Y₂O₃ and BaTiO₃, were missed by 0.4 to 0.6 J/m², and leave those figures nearly as they are. Only 16 of the listed crystals were compared, so the rest are unchecked, as are films of Sb, Bi and compounds.", "properties": {"work of adhesion": {"bar": "missed, with an error in a change of 0.73 J/m² where at most 0.45 was allowed, and 73% of signs right where 80% were needed", "least_change_taken_as_resolved": "0.8 J/m²"}}, "failed": {"a work of adhesion's change between two substrates": "an error in a change of 0.68 J/m², against a bar of 0.45 and 0.60 for predicting no change"}}, "work_of_adhesion_J_per_m2": 1.38, "work_to_part_J_per_m2": 1.38, "work_to_part_before_sides_relax_J_per_m2": 1.48, "work_to_part_by_PET_MAD_J_per_m2": 0.93, "given_back_as_sides_relax_J_per_m2": {"film": 0.06, "ceramic": 0.05}, "contact_angle_degrees": 91, "metal_surface_energy_J_per_m2": 1.39, "ceramic_surface_energy_mean_of_both_faces_J_per_m2": 2.67, "first_layer_above_highest_ceramic_atom_angstrom": 2.35, "first_layer_to_nearest_ceramic_atom": {"Au–O": {"least_angstrom": 2.27, "mean_angstrom": 2.78, "film_atoms": 9, "film_atoms_near_the_least": 5, "near_means_within_angstrom": 0.35}, "Au–Mg": {"least_angstrom": 2.63, "mean_angstrom": 2.81, "film_atoms": 9, "film_atoms_near_the_least": 7, "near_means_within_angstrom": 0.35}}, "in_the_top_angstrom_of_a_cell_of_the_bare_face": "1 O and 1 Mg", "area_angstrom2": 74.7, "film_principal_strains": [0.0232, -0.0354], "angle_as_laid_between_film_shortest_in_plane_bond_and_face_shortest_repeat_degrees": 19.5, "k_mesh": [3, 3, 1], "electron_barrier_with_HSE06_edges_eV": 3.83, "ceramic_HSE06_gap_on_its_mesh_eV": 6.61, "barrier_range_over_the_middle_atoms_eV": 0.26, "barrier_definition": "The bulk's HSE06 conduction edge, lined up on the electrostatic potential at the slab's middle atoms, less the slab's r²SCAN+rVV10 Fermi level. The range is the span of those atoms' line-ups. That span is between single sites of a thin, relaxed slab, and isn't the mean's error. In 173 test designs the innermost atoms alone moved the mean by at most about 0.25 eV.", "bulk_HSE06_and_r2SCAN_edges_seconds_on_16_CPUs": 3, "structure_relaxed_by_PET_MAD": {"cell_angstrom": [[2.966, 8.39, 0.0], [-8.899, 0.0, 0.0], [0.0, 0.0, 27.038]], "elements": ["O", "O", "O", "O", "O", "O", "Mg", "Mg", "Mg", "Mg", "Mg", "Mg", "O", "O", "O", "O", "O", "O", "Mg", "Mg", "Mg", "Mg", "Mg", "Mg", "O", "O", "O", "O", "O", "O", "Mg", "Mg", "Mg", "Mg", "Mg", "Mg", "O", "O", "O", "O", "O", "O", "Mg", "Mg", "Mg", "Mg", "Mg", "Mg", "O", "O", "O", "O", "O", "O", "Mg", "Mg", "Mg", "Mg", "Mg", "Mg", "O", "O", "O", "O", "O", "O", "Mg", "Mg", "Mg", "Mg", "Mg", "Mg", "Au", "Au", "Au", "Au", "Au", "Au", "Au", "Au", "Au", "Au", "Au", "Au", "Au", "Au", "Au", "Au", "Au", "Au", "Au", "Au", "Au", "Au", "Au", "Au", "Au", "Au", "Au", "Au", "Au", "Au", "Au", "Au", "Au", "Au", "Au", "Au"], "positions_angstrom": [[-5.936, 2.1, 5.5], [-5.936, 6.295, 5.5], [-2.969, 2.1, 5.5], [-2.969, 6.295, 5.5], [-0.003, 2.1, 5.5], [-0.003, 6.295, 5.5], [-2.969, 8.39, 5.569], [-5.935, 4.195, 5.569], [-0.002, 8.39, 5.569], [-2.969, 4.195, 5.569], [2.964, 8.39, 5.569], [-0.002, 4.195, 5.569], [-4.452, 0.0, 6.916], [-4.452, 4.196, 6.916], [-1.485, 0.0, 6.916], [-1.485, 4.196, 6.916], [-7.418, 0.0, 6.916], [1.481, 4.196, 6.916], [-4.451, 2.097, 6.87], [-4.451, 6.293, 6.87], [-1.484, 2.097, 6.87], [-1.484, 6.293, 6.87], [-7.417, 2.097, 6.87], [1.482, 6.293, 6.87], [-5.933, 2.098, 8.44], [-5.933, 6.293, 8.44], [-2.966, 2.098, 8.44], [-2.966, 6.293, 8.44], [-0.0, 2.098, 8.44], [0.0, 6.293, 8.44], [-5.933, 0.0, 8.44], [-5.933, 4.195, 8.44], [-2.966, 0.0, 8.44], [-2.966, 4.195, 8.44], [0.0, 0.0, 8.44], [0.0, 4.195, 8.44], [-4.45, 0.002, 9.887], [-4.451, 4.195, 9.889], [-1.484, 0.002, 9.898], [-1.484, 4.195, 9.879], [-7.417, 0.001, 9.89], [1.481, 4.195, 9.873], [-4.452, 2.092, 9.9], [-4.448, 6.297, 9.894], [-1.484, 2.097, 9.901], [-1.483, 6.295, 9.898], [-7.417, 2.096, 9.902], [1.482, 6.292, 9.896], [-5.945, 2.098, 11.416], [-5.928, 6.296, 11.404], [-2.975, 2.099, 11.42], [-2.959, 6.294, 11.406], [-0.009, 2.091, 11.417], [0.002, 6.302, 11.404], [-2.961, 8.393, 11.467], [-5.945, 4.195, 11.428], [-0.005, 8.397, 11.451], [-2.97, 4.192, 11.43], [2.977, 8.389, 11.448], [-0.007, 4.194, 11.439], [-4.432, 0.012, 12.809], [-4.464, 4.202, 12.808], [-1.473, -0.005, 12.821], [-1.51, 4.192, 12.781], [-7.42, -0.023, 12.814], [1.48, 4.213, 12.761], [-4.484, 2.129, 12.827], [-4.432, 6.264, 12.795], [-1.497, 2.123, 12.833], [-1.462, 6.274, 12.808], [-7.443, 2.129, 12.834], [1.493, 6.264, 12.803], [-6.152, 11.16, 15.309], [-3.528, 10.334, 15.384], [-9.875, 9.297, 15.241], [-7.214, 8.378, 15.139], [-4.503, 7.568, 15.215], [-10.843, 6.521, 15.433], [-8.254, 5.582, 15.341], [-2.602, 13.119, 15.17], [-8.788, 12.104, 15.165], [-7.07, 13.007, 17.417], [-4.364, 12.183, 17.414], [-1.705, 11.255, 17.339], [-8.044, 10.232, 17.296], [-5.419, 9.315, 17.383], [-2.754, 8.427, 17.438], [-8.983, 7.501, 17.399], [-6.356, 6.584, 17.281], [-3.785, 5.601, 17.342], [-6.215, 11.214, 19.488], [-3.578, 10.281, 19.488], [-9.841, 9.349, 19.488], [-7.204, 8.417, 19.488], [-4.567, 7.485, 19.488], [-10.829, 6.552, 19.488], [-8.193, 5.62, 19.488], [-2.589, 13.078, 19.488], [-8.852, 12.146, 19.488], [-7.039, 13.078, 21.538], [-4.402, 12.146, 21.538], [-1.765, 11.214, 21.538], [-8.028, 10.282, 21.538], [-5.391, 9.349, 21.538], [-2.754, 8.417, 21.538], [-9.017, 7.485, 21.538], [-6.38, 6.552, 21.538], [-3.743, 5.62, 21.538]]}, "structure_relaxed_by_DFT": {"cell_angstrom": [[2.966, 8.39, 0.0], [-8.899, 0.0, 0.0], [0.0, 0.0, 27.038]], "elements": ["O", "O", "O", "O", "O", "O", "Mg", "Mg", "Mg", "Mg", "Mg", "Mg", "O", "O", "O", "O", "O", "O", "Mg", "Mg", "Mg", "Mg", "Mg", "Mg", "O", "O", "O", "O", "O", "O", "Mg", "Mg", "Mg", "Mg", "Mg", "Mg", "O", "O", "O", "O", "O", "O", "Mg", "Mg", "Mg", "Mg", "Mg", "Mg", "O", "O", "O", "O", "O", "O", "Mg", "Mg", "Mg", "Mg", "Mg", "Mg", "O", "O", "O", "O", "O", "O", "Mg", "Mg", "Mg", "Mg", "Mg", "Mg", "Au", "Au", "Au", "Au", "Au", "Au", "Au", "Au", "Au", "Au", "Au", "Au", "Au", "Au", "Au", "Au", "Au", "Au", "Au", "Au", "Au", "Au", "Au", "Au", "Au", "Au", "Au", "Au", "Au", "Au", "Au", "Au", "Au", "Au", "Au", "Au"], "positions_angstrom": [[-5.936, 2.1, 5.5], [-5.936, 6.295, 5.5], [-2.969, 2.1, 5.5], [-2.969, 6.295, 5.5], [-0.003, 2.1, 5.5], [-0.003, 6.295, 5.5], [-2.969, 8.39, 5.569], [-5.935, 4.195, 5.569], [-0.002, 8.39, 5.569], [-2.969, 4.195, 5.569], [2.964, 8.39, 5.569], [-0.002, 4.195, 5.569], [-4.452, 0.0, 6.916], [-4.452, 4.196, 6.916], [-1.485, 0.0, 6.916], [-1.485, 4.196, 6.916], [-7.418, 0.0, 6.916], [1.481, 4.196, 6.916], [-4.451, 2.097, 6.87], [-4.451, 6.293, 6.87], [-1.484, 2.097, 6.87], [-1.484, 6.293, 6.87], [-7.417, 2.097, 6.87], [1.482, 6.293, 6.87], [-5.933, 2.098, 8.44], [-5.933, 6.293, 8.44], [-2.966, 2.098, 8.44], [-2.966, 6.293, 8.44], [0.0, 2.098, 8.44], [0.0, 6.293, 8.44], [-5.933, 0.0, 8.44], [-5.933, 4.195, 8.44], [-2.966, 0.0, 8.44], [-2.966, 4.195, 8.44], [0.0, 0.0, 8.44], [0.0, 4.195, 8.44], [-4.453, 0.003, 9.896], [-4.454, 4.196, 9.899], [-1.487, 0.003, 9.903], [-1.488, 4.195, 9.891], [-7.417, 0.002, 9.901], [1.478, 4.195, 9.88], [-4.456, 2.093, 9.886], [-4.449, 6.299, 9.876], [-1.487, 2.098, 9.887], [-1.484, 6.297, 9.884], [-7.421, 2.098, 9.888], [1.478, 6.294, 9.879], [-5.956, 2.1, 11.413], [-5.93, 6.297, 11.393], [-2.987, 2.103, 11.418], [-2.958, 6.295, 11.404], [-0.018, 2.092, 11.414], [-0.003, 6.301, 11.399], [-2.963, 8.398, 11.457], [-5.96, 4.196, 11.41], [-0.013, 8.4, 11.434], [-2.979, 4.193, 11.414], [2.973, 8.393, 11.424], [-0.02, 4.194, 11.432], [-4.431, 0.016, 12.807], [-4.483, 4.212, 12.809], [-1.474, -0.005, 12.791], [-1.534, 4.191, 12.787], [-7.428, -0.027, 12.81], [1.467, 4.218, 12.755], [-4.497, 2.132, 12.803], [-4.435, 6.27, 12.748], [-1.506, 2.112, 12.807], [-1.461, 6.282, 12.79], [-7.453, 2.134, 12.816], [1.492, 6.272, 12.763], [-6.052, 11.149, 15.203], [-3.426, 10.377, 15.29], [-9.779, 9.329, 15.136], [-7.134, 8.381, 15.045], [-4.404, 7.601, 15.105], [-10.764, 6.528, 15.378], [-8.192, 5.579, 15.247], [-2.516, 13.176, 15.021], [-8.682, 12.105, 15.028], [-7.002, 13.005, 17.301], [-4.284, 12.193, 17.302], [-1.604, 11.284, 17.192], [-7.96, 10.245, 17.169], [-5.345, 9.32, 17.256], [-2.677, 8.458, 17.316], [-8.906, 7.512, 17.275], [-6.286, 6.585, 17.13], [-3.726, 5.622, 17.218], [-6.155, 11.224, 19.331], [-3.518, 10.291, 19.331], [-9.781, 9.359, 19.331], [-7.144, 8.427, 19.331], [-4.507, 7.494, 19.331], [-10.769, 6.562, 19.331], [-8.133, 5.63, 19.331], [-2.529, 13.088, 19.331], [-8.792, 12.156, 19.331], [-6.979, 13.088, 21.382], [-4.342, 12.156, 21.382], [-1.705, 11.224, 21.382], [-7.968, 10.291, 21.382], [-5.331, 9.359, 21.382], [-2.694, 8.427, 21.382], [-8.957, 7.494, 21.382], [-6.32, 6.562, 21.382], [-3.683, 5.63, 21.382]]}, "run_times": ["search of a film's placings with PET-MAD (108 atoms): 31 s on 16 vCPUs (Intel Xeon).", "r²SCAN+rVV10 relaxation of a slab, 5 runs (36 to 108 atoms): 65 to 373 s each on 16 vCPUs (AMD EPYC, Intel Xeon).", "r²SCAN+rVV10 levels of a slab (108 atoms): 87 s on 16 vCPUs (Intel Xeon)."]}